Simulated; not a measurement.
{"formula": "In(IO3)3", "space_group": "P6_3", "property": "refractive index and optical absorption", "method": {"name": "r²SCAN by independent particles, moved to HSE06's gap, without excitons, local fields, phonons or spin–orbit coupling", "program": "dft", "known_error": "In our tests on 54 crystals with direct gaps over 1.2 eV, it missed the refractive index measured below the gap by 3% on average, while Abbe numbers were about a quarter too high, and absorption near the edge was often only half the measured."}, "notes": ["Local fields, which are strong in a molecule or a molecular ion, would lower the index most along its bonds, and can halve the birefringence. If p, d or f levels of I form a band edge, spin–orbit coupling mixes them, which can shrink the spread between polarisations.", "The remaining notes are on the crystal's structure and ground state.", "A real form can lie above another if it is made at high pressure or temperature. DFT can also misrank two forms, as r²SCAN puts rutile above anatase, and hcp Co above bcc.", "The gap in r²SCAN is typically 20 to 30% too narrow, by our tests."], "caution": "Some of these results are doubtful; see the notes after them.", "values": {"refractive_index_at_long_wavelengths": 1.94, "electronic_permittivity": 3.75, "refractive_index_at_589_nm": 1.99, "refractive_index_at_589_nm_by_polarisation": {"across c": 2.04, "along c": 1.87}, "birefringence_at_long_wavelengths": 0.156, "birefringence_at_589_nm": 0.172, "abbe_number": 27, "onset_of_direct_absorption_at_1_per_μm_eV": 5.06, "onset_above_band_gap_eV": 0.03, "onset_of_direct_absorption_at_10_per_μm_eV": 5.19, "direct_absorption_at_589_nm_per_μm": 0, "efficiency_of_an_ideal_solar_cell_0.5_μm_thick_by_direct_absorption_percent": 0.0}, "structure": {"cell": {"a": 9.617, "c": 5.29}, "sites": [["In", "2b", "1/3", "2/3", 0], ["I", "6c", 0.0191, 0.3342, 0.6401], ["O", "6c", 0.0558, 0.2289, 0.8841], ["O", "6c", 0.12, 0.5389, 0.7743], ["O", "6c", 0.1822, 0.714, 0.2415]], "relaxed_in": "r²SCAN", "starting_structure": "a measured one from the Crystallography Open Database"}, "ground_state": {"method": "r²SCAN", "program": "dft", "energy_above_hull_meV_per_atom": 9, "magnetic_order": "none"}, "notes_on_the_results": {"notes": ["Every transition is moved up by 0.95 eV, which makes the least direct gap 5.04 eV, as in HSE06. That is also its band gap, to within 0.02 eV.", "The transition across r²SCAN's least direct gap, at Γ, is allowed: its Kane energy 2|p|²/m is 1.10 eV, as a mean over polarisations (1.7 across c and 0.00 along c). That is summed over the 2 transitions within about 0.03 eV of the lowest.", "Some polarisation reaches 1 per μm at 5.05 eV, and at 5.16 eV all of them do, a spread of 0.11 eV. By axis, it is first reached at 5.05 eV across c and 5.16 eV along c.", "Up to 12 eV, the mean ε₂, smoothed by 0.1 eV, has peaks of 5.3 at 6.1 eV and 5.2 at 7.5 eV.", "Spin–orbit coupling, which is left out, narrows the least direct gap by 0.06 eV, and may move the onsets by as much.", "The onsets share the error of HSE06's gap. In our tests on crystals other than halides to which it gave 4 to 6 eV, HSE06 missed 14 measured band gaps by 0.4 eV on average, nearly always too narrow, and 28 edges of absorption by as much, either way.", "The remaining notes are on the crystal's structure and ground state.", "The crystal lies 9 meV per atom above another structure of this formula, a measured one (COD 4503557) in space group R-3."]}, "run_times": {"this_property": ["HSE06 single point with band energies (26 atoms, 16 k-points, bands at 6 k-points): 81 s on 16 vCPUs (AMD EPYC).", "r²SCAN single point with independent-particle optics (26 atoms, 54 k-points, 205 bands, k·p interpolation between the k-points): 2.3 min on 4 vCPUs (AMD EPYC).", "r²SCAN single point with independent-particle optics (26 atoms, 54 k-points, 1 k-point for the optics, 48 empty bands): 64 s on 4 vCPUs (AMD EPYC).", "Together these used 35 vCPU-minutes."]}}